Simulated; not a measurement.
{"formula": "Cs3SrV2F9", "space_group": "P-3m1", "property": "relaxed structure and formation energy", "method": {"name": "r²SCAN+U (U = 1 eV on V)", "program": "dft", "known_error": "On oxides and halides with a U in our tests, it missed measured formation enthalpies by 0.03 eV per atom and volumes by 1% on average. Its competing phases and elements may have used any of our builds. Put on one zero, their energies agreed within 0.13 meV per atom in nine of ten, but about one magnetic run in fifty ended in another state."}, "notes": ["A learned potential took the relaxation's first steps, and DFT finished it. No distortion of lower symmetry was looked for, except any that an order of spins or orbitals brings, so the crystal may be unstable against one.", "The hull is built from a list of measured and predicted phases of these elements, in the same method. Most of those were relaxed by a learned potential and then loosely by DFT, which in a few left the potential's cell as it was.", "The energies of the metals with a U, and of O₂, F₂ and Cl₂, each have a shift that is fitted to measured formation enthalpies.", "In our tests on fluorides of Cr and Co, the method favoured the metal's higher valence by about 0.2 eV per metal atom, which bears on the energy above the hull.", "A label such as Cs1 counts that element's sites, in the structure's order.", "The formation energy is relative to bcc Cs, fcc Sr (ferromagnetic in r²SCAN, unlike the real metal; the moments lower that metal by about 8 meV per Sr atom), V's fitted energy and F₂'s fitted energy.", "Our list of phases has no other structure of this formula, so none was compared.", "In our tests on five chlorides and bromides, the gap in r²SCAN with a U was up to 1.5 eV too narrow. We have tested no fluoride, whose gap may be several eV too narrow.", "r²SCAN+U can choose the wrong magnetic order, or give one to a crystal that really has none."], "values": {"formation_energy_eV_per_atom": -3.267, "energy_above_hull_meV_per_atom": 11, "band_gap_eV": 3.34, "gap_is_direct": false, "least_direct_gap_eV": 3.41, "density_g_per_cm3": 4.85, "volume_Å3_per_atom": 17.32, "magnetic_order": "antiferromagnetic", "kind_of_order_is_decided_in_this_method": true, "net_moment_μB_per_formula_unit": 0.0, "dimensions_of_bonding": 3, "is_polar": false, "nearest_neighbours_Å": {"V–F": 2.09, "Sr–F": 2.39, "Cs–F": 3.09}, "neighbours": {"Cs1": "12 F (6 at 3.10 and 6 at 3.12 Å) [CsF₁₂ cuboctahedron]", "Cs2": "12 F (3 at 3.09, 6 at 3.13 and 3 at 3.23 Å) [CsF₁₂ cuboctahedron]", "Sr": "6 F at 2.39 Å [SrF₆ octahedron]", "V": "6 F (3 at 2.09 and 3 at 2.16 Å) [VF₆ octahedron]", "F1": "2 V at 2.16 Å (180° apart) and 4 Cs (2 at 3.09 and 2 at 3.12 Å)", "F2": "1 V at 2.09 Å, 1 Sr at 2.39 Å and 4 Cs (1 at 3.10, 2 at 3.13 and 1 at 3.23 Å)"}, "shortest_distances_of_other_pairs_Å": {"Cs–V": 3.69, "Cs–Sr": 3.84}, "lowest_mixture_of_other_formulas": [{"formula": "Cs2VF4", "space_group": "I4/mmm", "share_of_atoms": 0.467, "formation_energy_eV_per_atom": -3.024, "structure_is_by_analogy": true}, {"formula": "CsVF3", "space_group": "P6_3/mmc", "share_of_atoms": 0.333, "formation_energy_eV_per_atom": -3.048, "structure_is_by_analogy": true}, {"formula": "SrF2", "space_group": "Fm-3m", "share_of_atoms": 0.2, "formation_energy_eV_per_atom": -4.254, "structure_is_from": "the Materials Project"}], "energy_above_that_mixture_meV_per_atom": 11}, "structure": {"cell": {"a": 6.248, "c": 7.684}, "sites": [["Cs", "1a", 0, 0, 0], ["Cs", "2d", "1/3", "2/3", 0.3258], ["Sr", "1b", 0, 0, 0.5], ["V", "2d", "1/3", "2/3", 0.846], ["F", "3e", 0.5, 0, 0], ["F", "6i", 0.1783, 0.8217, 0.6843]], "relaxed_in": "r²SCAN+U (U = 1 eV on V)", "before_relaxation": {"source": "a calculated one from the Alexandria database", "space_group": "P-3m1", "cell": {"a": 6.353, "c": 7.815}, "sites": [["Cs", "1a", 0, 0, 0], ["Cs", "2d", "1/3", "2/3", 0.3247], ["Sr", "1b", 0, 0, 0.5], ["V", "2d", "1/3", "2/3", 0.8447], ["F", "3e", 0.5, 0, 0], ["F", "6i", 0.1772, 0.8228, 0.6832]]}}, "notes_on_the_results": {"notes": ["Through its 6 F, Sr shares corners with 6 V. Through its 6 F, V shares corners with 3 Sr and 3 V (V–F–V 180°). That count leaves out Cs.", "Occupations of the d shells' natural orbitals, out of 1 for each spin, with U = 1 eV on V: V, majority 1.00 × 2, 0.99, 0.10 × 2 and minority 0.09 × 2, 0.03 × 3.", "The band gap is indirect, from L to Γ. The least direct gap lies at Γ."]}, "run_times": {"relaxation_and_ground_state": ["The learned potential PET-OMat, first guess at the structure, which DFT may not use (15 atoms): 6 s on 4 vCPUs (AMD EPYC).", "r²SCAN+U single point, 8 runs (spin-polarised): from 13 s (15 atoms, 36 k-points, light settings) to 43 s (15 atoms, 144 k-points) on 4 vCPUs (Intel Xeon), summing to 3.1 min.", "r²SCAN+U single point, 4 runs (30 atoms, spin-polarised, light settings): from 10 s (18 k-points) to 22 s (24 k-points) on 16 vCPUs (Intel Xeon), summing to 62 s.", "r²SCAN+U relaxation (15 atoms, 36 k-points, spin-polarised, 5 steps): 10 s on 16 vCPUs (Intel Xeon).", "r²SCAN+U single point, 2 runs (15 atoms, 36 k-points, light settings): 13 to 27 s each on 4 vCPUs (Intel Xeon).", "r²SCAN+U single point with band energies, 2 runs (15 atoms, 144 k-points, spin-polarised): 16 s (bands at 16 k-points) and 33 s (bands at 38 k-points) on 16 vCPUs (Intel Xeon).", "Together these used 48 vCPU-minutes."]}}